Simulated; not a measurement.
{"formula": "VPt2", "space_group": "Immm", "property": "lattice thermal conductivity", "of": {"temperature_K": 600}, "method": {"name": "the phonons' Boltzmann equation with three-phonon, four-phonon and isotope scattering but none by electrons or spins, and wave-like tunnelling between branches, on forces from r²SCAN", "program": "The DFT code, phono3py 4.13 and FourPhonon 1.3, with our own scripts for the force constants", "known_error": "In our test on six metals, against the lattice's part in published calculations that have the electrons' scattering, three came within 15% and three were about 2 to 4 times too high, and four carbides and nitrides that we checked for their high values were 4 to 9 times too high."}, "notes": ["The conductivity is a mean over directions, for the perfect lattice as it is at 0 K, whether or not that survives to this temperature.", "The force constants were fitted to the forces in 108 randomly displaced supercells, without the long-range forces of Born charges, which need a gap.", "In r²SCAN the crystal has no gap, or one of under 0.1 eV. Heat that electrons carry, which is most of a good metal's, is left out, and so is their scattering of phonons. In our test, InAs, InSb and black phosphorus, whose calculated gaps are under 0.1 eV, came within 13% of their measured conductivities. Cu, TiC and θ-TaN came within 15% of the lattice's part in published calculations that have that scattering, but W was 4 times as high. Al was about 2 to 3.5 times as high as published even without it.", "The strongest bonds set the cubic forces' share, which says little of a loosely held atom.", "The carriers' medians are weighted by the heat that each mode carries, and that of the free path needn't be the product of the other two. These medians follow whichever modes still carry the heat, so more scattering can raise them.", "The carriers' speed along a direction is only its part that way, and the figures that name no direction are of the mean.", "Branches are counted from the lowest at each wavevector.", "The phonons' mesh has 5,950 wavevectors, and a listed mode's share of the heat is that of all its equivalent wavevectors together. The modes nearest Γ also stand for the longer waves that the mesh misses, so their shares, and those of the lowest frequencies, depend on the mesh.", "Tunnelling between branches is in the conductivity, and is left out of the shares of the heat and of the medians. Tunnelling isn't calculated again for any figure in grains, with one isotope or without four-phonon scattering.", "The grains' walls are taken to scatter every phonon.", "The heat capacity and the diffusivity too are the vibrations' alone.", "The supercells' electrons are smeared by 0.2 eV, which weakens any anomaly that comes from the Fermi surface.", "Wavevectors q are in the reciprocal axes of the conventional cell.", "The values leave out spin–orbit coupling."], "caution": "The crystal's structure or ground state is in some doubt; see the notes after the results.", "structure": {"cell": {"a": 2.728, "b": 3.827, "c": 8.36}, "sites": [["V", "2a", 0, 0, 0], ["Pt", "4i", 0, 0, 0.3382]], "relaxed_in": "r²SCAN", "starting_structure": "a measured one from the Crystallography Open Database"}, "values": {"conductivity_W_per_m_K": 4.3, "conductivity_by_axis_W_per_m_K": {"a": 6.4, "b": 3.5, "c": 2.9}, "isotopically_pure_conductivity_W_per_m_K": 4.3, "conductivity_in_100_nm_grains_W_per_m_K": 3.5, "lattice_thermal_diffusivity_mm2_per_s": 1.5, "isochoric_heat_capacity_MJ_per_m3_K": 2.81, "heat_carriers": {"median_free_path_nm": 8.1, "median_speed_km_per_s": 2.0, "median_lifetime_ps": 4.1, "percent_of_heat_capacity_that_carries_half_the_heat": 3.4}, "heat_carriers_along_the_best_direction": {"median_speed_km_per_s": 1.5, "median_lifetime_ps": 3.4, "percent_of_heat_capacity_that_carries_half_the_heat": 5.3}, "heat_carriers_along_the_worst_direction": {"median_speed_km_per_s": 1.7, "median_lifetime_ps": 5.5, "percent_of_heat_capacity_that_carries_half_the_heat": 0.7}, "frequency_below_which_heat_is_carried_cm-1": {"50%": 77, "90%": 166}, "percent_of_heat_by_frequency_cm-1": {"0 to 25": 12, "25 to 50": 17, "50 to 75": 19, "75 to 100": 19, "100 to 125": 13, "125 to 150": 8, "150 to 175": 4, "175 to 200": 3, "200 to 225": 4, "over 225": 2}, "percent_of_heat_by_branch": {"1": 26, "2": 18, "3": 30, "4": 11, "5": 5, "6": 1, "7 to 9": 9}, "modes_that_carry_the_most_heat": [{"branch": 3, "at": "q = (0, 1/17, 0)", "equivalent_wavevectors": 2, "frequency_cm-1": 23, "speed_km_per_s": 4.4, "lifetime_ps": 150, "percent_of_heat": 4.2}, {"branch": 3, "at": "q = (1/25, 0, 1/7)", "equivalent_wavevectors": 4, "frequency_cm-1": 33, "speed_km_per_s": 4.3, "lifetime_ps": 34, "percent_of_heat": 1.6}, {"branch": 3, "at": "q = (0, 0, 1/7)", "equivalent_wavevectors": 2, "frequency_cm-1": 27, "speed_km_per_s": 4.6, "lifetime_ps": 37, "percent_of_heat": 1.3}, {"branch": 1, "at": "q = (1/25, 1/17, 1/7)", "equivalent_wavevectors": 8, "frequency_cm-1": 19, "speed_km_per_s": 2.4, "lifetime_ps": 45, "percent_of_heat": 1.2}, {"branch": 3, "at": "q = (1/25, 0, 0)", "equivalent_wavevectors": 2, "frequency_cm-1": 25, "speed_km_per_s": 5.1, "lifetime_ps": 30, "percent_of_heat": 1.0}, {"branch": 3, "at": "q = (1/25, 1/17, 0)", "equivalent_wavevectors": 4, "frequency_cm-1": 35, "speed_km_per_s": 4.9, "lifetime_ps": 15, "percent_of_heat": 0.8}, {"branch": 1, "at": "q = (1/25, 0, 0)", "equivalent_wavevectors": 2, "frequency_cm-1": 10, "speed_km_per_s": 2.1, "lifetime_ps": 130, "percent_of_heat": 0.8}, {"branch": 1, "at": "q = (1/25, 1/17, 0)", "equivalent_wavevectors": 4, "frequency_cm-1": 18, "speed_km_per_s": 2.5, "lifetime_ps": 48, "percent_of_heat": 0.8}], "heat_capacity_weighted_anharmonic_linewidth_percent_of_frequency": 2.1, "cubic_forces_at_classical_thermal_displacements_percent_of_harmonic": 22, "four_phonon_percent_of_heat_carrying_phonons_scattering": 15, "tunnelling_percent_of_conductivity": 2}, "ground_state": {"method": "r²SCAN", "program": "dft", "energy_above_hull_meV_per_atom": 0, "magnetic_order": "antiferromagnetic"}, "notes_on_the_results": {"notes": ["The forces are those of its antiferromagnetic order at 0 K. Its spins then have less symmetry than the crystal, so the fit averages the force constants over their domains, and misses the harmonic forces by 1.5%. Heat that the spins carry is left out, and so is their scattering of phonons.", "The conductivity would be 22% higher without four-phonon scattering, and 5% lower in the relaxation-time approximation.", "Our own correction for the longest sound waves, which phono3py's mesh samples poorly, gives 7% of the conductivity.", "A separate calculation of its harmonic spectrum, by frozen waves, found no imaginary mode at its own wavevectors.", "The remaining notes are on the crystal's structure and ground state.", "Only some starts reach its moments, and DFT often gives such a metal moments that the real one lacks, so this one's may not be real."]}, "run_times": {"this_property": ["Drawing of randomly displaced supercells: 1 s on 4 vCPUs (Intel Xeon).", "r²SCAN single point, 112 runs (spin-polarised): from 37 s (18 atoms, 60 k-points) to 11 min (30 atoms, 112 k-points) on 16 vCPUs, summing to 3.9 h.", "phono3py and FourPhonon, phonon Boltzmann transport with three-phonon scattering and randomly sampled four-phonon processes, after a fit of force constants to given forces (3 atoms, 5,950 three-phonon q-points): 8.0 min on 16 vCPUs (AMD EPYC).", "Together these used 64 vCPU-hours."]}}